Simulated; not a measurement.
{"formula": "Ca3SbN", "space_group": "Pm-3m", "property": "band gap", "method": {"name": "HSE06, without phonons or spin–orbit coupling, but for the values that name the coupling", "program": "dft", "known_error": "In our tests on 150 semiconductors to which it gave 1 to 4 eV, HSE06 missed the measured gap by 0.3 eV on average, and was up to about 1 eV too narrow in ionic ones."}, "notes": ["The change that spin–orbit coupling makes to the gap is from HSE06 made self-consistent with it.", "In our tests on 16 gaps under 4 eV, HSE06 with the coupling was 0.2 eV narrower than measured on average, and it can be 1 eV narrower in an ionic crystal."], "caution": "The crystal's structure or ground state is in some doubt; see the notes after the results.", "values": {"band_gap_eV": 1.1, "gap_type": "direct", "valence_top_at": "Γ", "conduction_bottom_at": "Γ", "least_direct_gap_eV": 1.1, "band_gap_with_spin_orbit_eV": 0.97, "least_direct_gap_with_spin_orbit_eV": 0.97}, "structure": {"cell": {"a": 4.846}, "sites": [["Ca", "3c", 0, 0.5, 0.5], ["Sb", "1a", 0, 0, 0], ["N", "1b", 0.5, 0.5, 0.5]], "relaxed_in": "r²SCAN", "starting_structure": "a calculated one from the Materials Project"}, "ground_state": {"method": "r²SCAN", "program": "dft", "energy_above_hull_meV_per_atom": 0, "band_gap_eV": 0.74, "band_gap_with_spin_orbit_eV": 0.64, "magnetic_order": "none"}, "notes_on_the_results": {"notes": ["The remaining notes are on the crystal's structure and ground state.", "Learned potentials relaxed some other structures of this formula and put them higher, and DFT didn't calculate them, so one may still be lower."]}, "run_times": {"this_property": ["HSE06 single point, 2 runs (5 atoms): 4 s (32 k-points) and 7 s (128 k-points) on 16 vCPUs (AMD EPYC).", "HSE06+SOC single point (5 atoms, 32 k-points): 11 s on 16 vCPUs (AMD EPYC).", "Together these used 5.9 vCPU-minutes."]}}